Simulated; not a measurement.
{"formula": "Cs2UHfS6", "space_group": "R-3m", "property": "Bader charges", "method": {"name": "r²SCAN+rVV10, with Bader's analysis of the density", "program": "our DFT code", "known_error": "In our tests on over 100 crystals, our DFT code's and VASP's mean charges of an element differed by 0.01 e in the median, and by about 0.3 e at most, in perchlorates, where our DFT code's match a calculation with all the electrons."}, "notes": ["Sites are numbered by element in the order of the structure's list, and are given only where an element's atoms differ by 0.05 e or more.", "A Bader charge is not an oxidation state: in a salt it's usually smaller, and in an alloy it also counts how the atoms share the space.", "Our own script averages the atoms' charges, and gives any maximum of the density on a bond between two like atoms of a non-metal or metalloid to those atoms.", "The values leave out spin–orbit coupling.", "The remaining notes are on the crystal's structure and ground state.", "The ground state's two gaps alone don't show whether spin–orbit coupling has inverted the bands.", "With spin–orbit coupling a gap in r²SCAN+rVV10 is usually too narrow, unless the bands are inverted, so it needn't be nearer the real one than the gap without."], "caution": "The crystal's structure or ground state is in some doubt; see the notes after the results.", "structure": {"cell": {"a": 7.325, "c": 36.439}, "sites": [["Cs", "6c", 0, 0, 0.1271], ["Cs", "6c", 0, 0, 0.2884], ["U", "3a", 0, 0, 0], ["U", "3b", 0, 0, 0.5], ["Hf", "6c", 0, 0, 0.409], ["S", "18h", 0.1539, 0.8461, 0.455], ["S", "18h", 0.1643, 0.8357, 0.0401]], "relaxed_in": "r²SCAN+rVV10", "starting_structure": "a calculated one from the Alexandria database"}, "values": {"mean_charges_e": {"Cs": 0.83, "U": 2.17, "Hf": 2.22, "S": -1.01}, "charges_of_unlike_sites_e": {"U1": 2.21, "U2": 2.13}, "mean_basin_volumes_Å3": {"Cs": 35.3, "U": 17.3, "Hf": 12.4, "S": 30.3}}, "ground_state": {"method": "r²SCAN+rVV10", "program": "our DFT code", "energy_above_hull_meV_per_atom": 12, "magnetic_order": "none"}, "notes_on_the_results": {"notes": ["The remaining notes are on the crystal's structure and ground state.", "In r²SCAN+rVV10, a gap as narrow as this crystal's is often half the real one, or less."]}, "run_times": {"this_property": ["Our DFT code, r²SCAN+rVV10 single point with Bader charges (20 atoms, 75 k-points): 29 s on 16 vCPUs (Intel Xeon)."]}}